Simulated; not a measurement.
{"material": "amorphous SiO₂/largely crystalline HfO₂ with an oxide layer of 75% Ti and 25% Bi", "family": "dipole layers between amorphous silica and largely crystalline hafnia", "design": {"dopant": "Ti", "codopant": "Bi", "share": 25}, "added_cations_1e14_per_cm2": {"Bi": 1.81, "Ti": 5.44}, "method": "Learned potentials made this structure. NEP89 quenched the two films, and PET-MAD relaxed them, and then, with every mass set to 25 u, melted the middle of the stack at 5000 K, held it at 3200 K for 4.5 ps, cooled it to 1400 K in 9 ps and then to 100 K, and relaxed it. r²SCAN at 500 eV (PAW, Γ point, dipole correction) then relaxed it for up to 12 steps, towards 0.12 eV/Å. Atoms tagged 0 stayed where the potentials put them, and those tagged 2 moved as one body. The undoped stacks' and crystalline oxides' values were calculated beforehand in the DFT code, with the same PAW files. A threshold shift is the vacuum step of a blank, which is the same stack with a layer of HfO₂, less this stack's.", "check_against_measurements": "This method missed its check: for six elements, differences between mean shifts were 0.32 V off, where 0.25 was allowed and predicting no change gives 0.44. That supports a large change's direction, and not its size. The other quantities are unchecked. No measured shift was compared for Bi. Measured with Ti alone, in other stacks: about +0.25 V for 1 nm of its oxide (Maeng et al., Applied Physics Letters 96, 082905, 2010).", "limits": "There is no silicon channel, gate metal or fixed charge, and the layer was put at the interface by hand. The potentials have no explicit long-range electrostatics. PET-MAD's energies favour large dipoles more than r²SCAN's do, so it probably exaggerates differences between layers. The slab's free faces can set its gap. The melt's height is fixed by an assumed volume for each oxide, which the added thickness mostly repeats.", "note": "This is one small glass. Its step scatters from glass to glass by 0.6 to 1.2 V, depending on the layer, so only the mean of many is a prediction. A state's shares are as the DFT code divides it among the atoms, and another division would give other shares.", "zero_of_the_shifts": "The blank only adds HfO₂ to HfO₂, which should shift nothing, yet its vacuum step lies 0.26 ± 0.05 V from that of the stack with no layer, for an unknown cause. So the zero of these shifts is unsure by about that much, and those from the blank were mostly more negative than the measured ones.", "threshold_shift_of_all_cells_V": {"mean": -0.28, "standard_error": 0.057, "cells": 126, "mean_from_the_stack_with_no_layer": -0.018}, "r2SCAN": {"vacuum_step_hafnia_less_silica_eV": -1.066, "slab_gap_eV": 3.214, "highest_filled_state_shares": {"Si": 0.0, "O": 0.94, "Hf": 0.03, "Ti": 0.01, "Bi": 0.01}, "lowest_empty_state_shares": {"Si": 0.01, "O": 0.18, "Hf": 0.01, "Ti": 0.79, "Bi": 0.01}, "threshold_shift_V": 0.445, "largest_force_left_eV_per_angstrom": 0.111, "dopants": {"Bi": {"effective_coordination_number": 3.9, "oxygen_bond_angstrom": 2.215, "share_of_its_oxygens_on_Si": 0.22, "share_of_its_oxygens_on_Hf": 0.44}, "Ti": {"effective_coordination_number": 4.05, "oxygen_bond_angstrom": 1.849, "share_of_its_oxygens_on_Si": 0.55, "share_of_its_oxygens_on_Hf": 0.36}}, "Si_O_Si_bridges": 40, "oxygens_on_one_Si": 16, "O_O_bonds": 0}, "structure_from_the_learned_potentials": {"cell_angstrom": [10.5, 10.5, 30.0], "elements": "Si O O Si Si O O O O Si O O O Si O Si O Si O O O O Si O Si Si Si Si O O Si O O O Si Si Si Si O O O O Si O O O Si O O O O O O O O Si O O O O O O O O O Si O Si O Si O Si O O O Hf O O Hf O Hf Hf Hf O O Hf Hf O Hf O O O Hf O Hf O O O O O Hf Hf O O Hf O Hf O O O O O O Hf Hf O O Hf O O O O O Hf O Hf O O O Hf O Hf O O O Hf Hf O O Hf O O O O O O Ti O O O O Bi Ti O O O Bi O O Ti O Ti O O Ti O Ti", "tags": "01111010111010101101110001110011001101001000010100111111110111100010000121221121212121122221121111212221221111211112212212112222221221121211212111111111111111111111111", "positions_angstrom": [[6.169, 8.598, 8.873], [0.548, 0.671, 12.16], [9.798, 3.158, 10.115], [9.433, 0.659, 11.941], [9.429, 6.435, 12.159], [3.147, 6.063, 7.114], [0.155, 3.484, 18.739], [7.966, 6.501, 6.371], [5.303, 8.162, 10.243], [3.856, 9.109, 14.178], [8.404, 6.98, 16.245], [3.481, 0.656, 8.534], [4.332, 6.37, 11.994], [1.668, 5.991, 7.804], [4.489, 8.903, 12.657], [1.436, 3.488, 6.505], [4.481, 2.976, 18.418], [1.514, 1.849, 12.693], [7.749, 8.847, 9.064], [5.408, 2.516, 15.529], [5.024, 1.382, 10.522], [0.04, 8.544, 9.91], [9.06, 3.06, 6.851], [9.16, 4.525, 7.495], [2.323, 1.757, 8.721], [9.78, 3.399, 11.726], [4.207, 4.97, 12.836], [1.243, 7.555, 10.482], [2.502, 4.258, 5.492], [5.231, 5.897, 5.714], [9.0, 7.984, 9.69], [9.158, 4.846, 11.99], [0.892, 1.212, 9.243], [1.892, 6.64, 9.284], [4.166, 7.884, 11.416], [5.935, 4.122, 15.345], [6.396, 6.218, 6.858], [9.274, 0.595, 16.143], [6.425, 4.864, 7.795], [9.197, 1.808, 7.884], [2.647, 0.912, 16.903], [5.918, 7.503, 7.714], [6.14, 3.351, 7.218], [2.119, 2.193, 7.169], [5.834, 2.175, 8.288], [2.974, 2.866, 9.734], [3.899, 4.96, 6.141], [2.619, 8.229, 11.024], [10.445, 3.09, 5.91], [4.702, 3.563, 6.469], [5.666, 8.783, 20.857], [2.967, 1.665, 12.051], [5.802, 7.766, 17.048], [0.804, 3.27, 12.302], [0.483, 6.734, 11.693], [3.907, 2.464, 11.026], [4.466, 3.798, 11.73], [9.112, 0.634, 10.324], [7.493, 2.953, 6.336], [2.251, 9.411, 14.141], [8.512, 7.352, 11.122], [8.919, 9.842, 12.658], [1.758, 1.769, 14.287], [9.209, 6.753, 8.702], [0.376, 6.528, 6.884], [5.028, 0.92, 8.952], [8.941, 2.169, 12.407], [9.854, 1.72, 9.366], [5.696, 10.062, 8.452], [9.309, 6.097, 7.254], [1.32, 4.409, 7.865], [10.494, 3.315, 17.122], [7.374, 10.172, 22.69], [5.45, 0.4, 17.323], [2.121, 2.437, 24.456], [5.625, 3.808, 22.981], [9.115, 6.281, 20.634], [2.209, 6.211, 16.224], [3.876, 6.392, 24.084], [3.645, 0.621, 19.393], [2.124, 3.807, 22.983], [5.638, 10.142, 19.318], [9.124, 9.059, 22.983], [7.387, 8.748, 18.845], [5.627, 5.247, 24.507], [7.392, 2.223, 20.374], [0.417, 7.334, 20.367], [7.373, 7.647, 22.499], [0.376, 6.394, 24.084], [0.371, 7.646, 22.499], [9.124, 7.688, 24.456], [4.161, 7.783, 15.013], [2.166, 9.847, 18.854], [5.626, 10.497, 24.506], [3.839, 7.39, 16.988], [7.392, 6.058, 18.736], [9.102, 8.829, 20.839], [9.155, 3.635, 20.814], [2.121, 7.687, 24.458], [8.863, 9.873, 17.163], [2.123, 9.058, 22.985], [7.376, 6.393, 24.083], [3.869, 7.646, 22.5], [5.586, 4.874, 16.714], [0.374, 1.144, 24.081], [0.374, 10.171, 22.693], [0.308, 2.325, 20.4], [4.01, 6.054, 18.556], [0.27, 8.742, 18.782], [9.406, 4.516, 16.861], [0.37, 2.395, 22.497], [2.232, 8.747, 17.073], [1.356, 3.537, 16.297], [9.04, 4.913, 19.088], [7.332, 7.363, 20.382], [9.124, 10.497, 24.507], [3.868, 2.395, 22.497], [5.703, 4.845, 18.802], [0.376, 4.923, 22.694], [2.125, 10.496, 24.507], [2.166, 3.093, 20.791], [5.622, 2.438, 24.452], [0.081, 6.254, 18.56], [3.838, 7.236, 20.347], [2.127, 5.245, 24.508], [3.875, 1.144, 24.082], [9.122, 2.438, 24.452], [3.875, 4.922, 22.693], [5.622, 7.688, 24.455], [9.125, 3.809, 22.981], [7.424, 3.551, 18.856], [7.375, 1.145, 24.08], [3.874, 10.171, 22.693], [9.892, 1.834, 16.984], [5.664, 1.09, 20.731], [5.624, 9.059, 22.982], [4.02, 2.343, 20.381], [7.37, 2.398, 22.496], [5.583, 3.638, 20.746], [9.164, 10.136, 19.303], [9.126, 5.247, 24.507], [9.145, 1.126, 20.703], [7.375, 4.924, 22.691], [2.1, 8.897, 20.698], [8.782, 6.821, 13.598], [6.998, 9.276, 15.194], [1.718, 4.888, 15.092], [0.054, 5.312, 14.624], [0.67, 0.683, 19.289], [5.619, 6.229, 20.505], [7.524, 4.279, 14.958], [0.39, 7.543, 16.872], [1.855, 0.269, 15.291], [2.791, 4.814, 13.608], [5.295, 4.819, 14.016], [6.456, 0.409, 13.2], [7.185, 8.806, 13.07], [2.093, 6.323, 20.565], [4.011, 8.636, 18.805], [8.796, 5.518, 15.206], [4.398, 10.483, 14.88], [4.337, 1.711, 17.038], [7.411, 0.703, 19.033], [8.018, 1.16, 15.348], [7.385, 8.394, 16.836], [0.073, 10.433, 15.406], [6.274, 0.636, 14.883]]}, "structure_after_r2SCAN": {"cell_angstrom": [10.5, 10.5, 30.0], "elements": "Si O O Si Si O O O O Si O O O Si O Si O Si O O O O Si O Si Si Si Si O O Si O O O Si Si Si Si O O O O Si O O O Si O O O O O O O O Si O O O O O O O O O Si O Si O Si O Si O O O Hf O O Hf O Hf Hf Hf O O Hf Hf O Hf O O O Hf O Hf O O O O O Hf Hf O O Hf O Hf O O O O O O Hf Hf O O Hf O O O O O Hf O Hf O O O Hf O Hf O O O Hf Hf O O Hf O O O O O O Ti O O O O Bi Ti O O O Bi O O Ti O Ti O O Ti O Ti", "tags": "01111010111010101101110001110011001101001000010100111111110111100010000121221121212121122221121111212221221111211112212212112222221221121211212111111111111111111111111", "positions_angstrom": [[6.169, 8.598, 8.873], [0.605, 0.762, 12.195], [9.815, 3.174, 10.093], [9.492, 0.72, 11.968], [9.471, 6.5, 12.128], [3.147, 6.063, 7.114], [0.35, 3.827, 18.647], [7.966, 6.501, 6.371], [5.32, 8.184, 10.22], [3.996, 9.292, 14.107], [8.605, 7.307, 16.2], [3.481, 0.656, 8.534], [4.367, 6.458, 11.95], [1.668, 5.991, 7.804], [4.55, 9.03, 12.571], [1.436, 3.488, 6.505], [4.731, 3.338, 18.356], [1.572, 1.951, 12.701], [7.749, 8.847, 9.064], [5.585, 2.776, 15.497], [5.038, 1.41, 10.511], [0.058, 8.57, 9.861], [9.06, 3.06, 6.851], [9.16, 4.525, 7.495], [2.323, 1.757, 8.721], [9.827, 3.456, 11.699], [4.288, 5.058, 12.775], [1.267, 7.602, 10.455], [2.502, 4.258, 5.492], [5.231, 5.897, 5.714], [9.017, 8.007, 9.664], [9.212, 4.912, 11.971], [0.892, 1.212, 9.243], [1.892, 6.64, 9.284], [4.187, 7.965, 11.386], [6.093, 4.375, 15.284], [6.396, 6.218, 6.858], [9.449, 0.882, 16.063], [6.425, 4.864, 7.795], [9.197, 1.808, 7.884], [2.874, 1.236, 16.869], [5.918, 7.503, 7.714], [6.14, 3.351, 7.218], [2.119, 2.193, 7.169], [5.834, 2.175, 8.288], [2.986, 2.882, 9.708], [3.899, 4.96, 6.141], [2.641, 8.293, 10.98], [10.445, 3.09, 5.91], [4.702, 3.563, 6.469], [5.899, 9.188, 20.792], [3.014, 1.734, 12.044], [5.99, 8.042, 17.024], [0.852, 3.356, 12.275], [0.522, 6.808, 11.686], [3.938, 2.517, 11.0], [4.506, 3.867, 11.676], [9.139, 0.646, 10.354], [7.493, 2.953, 6.336], [2.395, 9.591, 14.11], [8.538, 7.395, 11.1], [9.024, 9.895, 12.71], [1.88, 1.919, 14.284], [9.209, 6.753, 8.702], [0.376, 6.528, 6.884], [5.028, 0.92, 8.952], [8.994, 2.235, 12.396], [9.854, 1.72, 9.366], [5.696, 10.062, 8.452], [9.309, 6.097, 7.254], [1.32, 4.409, 7.865], [10.652, 3.625, 17.046], [7.627, 10.603, 22.615], [5.656, 0.7, 17.262], [2.373, 2.868, 24.38], [5.877, 4.239, 22.905], [9.357, 6.693, 20.566], [2.374, 6.533, 16.207], [4.129, 6.823, 24.008], [3.878, 1.019, 19.33], [2.377, 4.238, 22.907], [5.866, 10.544, 19.274], [9.376, 9.49, 22.908], [7.584, 9.121, 18.79], [5.879, 5.678, 24.431], [7.631, 2.623, 20.305], [0.654, 7.747, 20.293], [7.625, 8.078, 22.424], [0.629, 6.824, 24.008], [0.624, 8.076, 22.423], [9.376, 8.119, 24.381], [4.36, 7.982, 14.95], [2.41, 10.246, 18.746], [5.878, 10.928, 24.43], [4.029, 7.706, 16.942], [7.628, 6.449, 18.669], [9.356, 9.251, 20.755], [9.412, 4.048, 20.744], [2.374, 8.118, 24.383], [8.998, 10.21, 17.114], [2.376, 9.488, 22.909], [7.628, 6.824, 24.007], [4.121, 8.076, 22.424], [5.747, 5.192, 16.623], [0.627, 1.575, 24.005], [0.627, 10.602, 22.617], [0.557, 2.724, 20.332], [4.213, 6.407, 18.516], [0.522, 9.139, 18.677], [9.584, 4.845, 16.809], [0.623, 2.826, 22.421], [2.458, 9.137, 16.938], [1.518, 3.824, 16.22], [9.279, 5.312, 19.031], [7.558, 7.753, 20.323], [9.377, 10.928, 24.431], [4.12, 2.826, 22.422], [5.938, 5.236, 18.731], [0.628, 5.354, 22.618], [2.377, 10.927, 24.432], [2.408, 3.502, 20.715], [5.874, 2.869, 24.376], [0.316, 6.646, 18.482], [4.058, 7.638, 20.291], [2.38, 5.676, 24.433], [4.127, 1.575, 24.006], [9.374, 2.869, 24.377], [4.127, 5.353, 22.618], [5.874, 8.119, 24.379], [9.377, 4.24, 22.905], [7.663, 3.945, 18.792], [7.628, 1.576, 24.004], [4.126, 10.602, 22.618], [10.014, 2.161, 16.892], [5.895, 1.503, 20.676], [5.876, 9.49, 22.907], [4.256, 2.745, 20.315], [7.622, 2.828, 22.421], [5.811, 4.054, 20.658], [9.411, 10.544, 19.23], [9.378, 5.678, 24.431], [9.387, 1.536, 20.618], [7.628, 5.355, 22.615], [2.344, 9.301, 20.617], [8.825, 6.948, 13.55], [7.151, 9.519, 15.158], [1.876, 5.205, 15.069], [0.22, 5.657, 14.608], [0.92, 1.075, 19.23], [5.85, 6.635, 20.426], [7.682, 4.544, 14.922], [0.595, 7.914, 16.775], [2.077, 0.445, 15.306], [2.887, 4.947, 13.573], [5.421, 4.953, 13.917], [6.589, 0.568, 13.111], [7.268, 8.908, 13.082], [2.317, 6.724, 20.511], [4.216, 9.009, 18.726], [8.94, 5.805, 15.196], [4.572, 10.657, 14.795], [4.554, 2.04, 17.026], [7.634, 1.086, 18.988], [8.216, 1.391, 15.195], [7.564, 8.697, 16.828], [0.284, 10.649, 15.46], [6.444, 0.855, 14.782]]}, "run_times": ["melt and quench of 2 cells with the learned potential PET-MAD, 64 runs (167 atoms): 2,158 to 6,281 s each on 4 vCPUs (AMD EPYC, Intel Xeon).", "r²SCAN relaxation, 128 runs (167 atoms): 103 to 1,185 s each on 16 vCPUs (AMD EPYC, Intel Xeon).", "HSE06 single point, 4 runs (167 atoms): 488 to 725 s each on 16 vCPUs (AMD EPYC, Intel Xeon)."]}